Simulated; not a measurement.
{"formula": "BaPdAgIn", "space_group": "R3m", "property": "orbital make-up of the electronic states", "method": {"name": "r²SCAN, with Löwdin's projections of the states", "program": "our DFT code", "known_error": "In our tests on 61 crystals, our DFT code and VASP agreed within 0.05 eV on a centre and 1 point on a share nine times in ten, but another choice of orbitals often changes a share by 10 to 60% of itself, and typically moves a centre by 0.1 eV, or by 0.3 for an early metal's d and 0.7 for a metal's p."}, "notes": ["Our DFT code projects the states on free atoms' orbitals, made orthogonal by Löwdin's method, and our own script averages over energy, so counts and shares are approximate.", "A shell's centre is the mean energy of the middle 80% of its filled states, over all its element's atoms, and its marks are the means around their 10% and 90% points. Its count includes its share of the bonds, so a formally empty shell has one too.", "Energies are from the Fermi level, and states are counted down to −12 eV, or −17 for Ba 5p, In 5s and In 5p. A shell may have gaps between its marks, so its centre is a mean and needn't be a level. Weight in a distant band can pull a mark far out, and the centre too.", "Densities of states are of both spins, and are converged to about 5%, except beside narrow peaks and in dips. Those at the Fermi level are averaged over about 0.1 eV, so beside a steep edge they take in its tail.", "The rest of the states lies in shells that aren't named, such as most elements' outer s, or in no orbital, as between the atoms. Most metals' empty p shells aren't projected on, so their neighbours' counts and shares take in part of that weight.", "The empty d shell of Ba is projected on for the shares, and not for the counts.", "The d shell of Ba is wide enough to take in part of the neighbours' states, so its weight at the Fermi level can be too high.", "These states are calculated without spin–orbit coupling, which would split Ba 5p and In 5p."], "structure": {"cell": {"a": 4.754, "c": 16.795}, "sites": [["Ba", "3a", 0, 0, 0], ["Pd", "3a", 0, 0, 0.1926], ["Ag", "3a", 0, 0, 0.8036], ["In", "3a", 0, 0, 0.5126]], "relaxed_in": "r²SCAN", "starting_structure": "a calculated one from the Alexandria database"}, "values": {"filled_shells": {"Ba 5p": {"electrons_per_atom": 6.0, "centre_eV": -14.1, "lower_mark_eV": -14.2, "upper_mark_eV": -14.0}, "Pd 4d": {"electrons_per_atom": 9.5, "centre_eV": -2.8, "lower_mark_eV": -4.1, "upper_mark_eV": -2.1}, "Ag 4d": {"electrons_per_atom": 9.8, "centre_eV": -5.17, "lower_mark_eV": -5.6, "upper_mark_eV": -4.1}, "In 5s": {"electrons_per_atom": 1.4, "centre_eV": -5.83, "lower_mark_eV": -7.3, "upper_mark_eV": -1.7}, "In 5p": {"electrons_per_atom": 2.6, "centre_eV": -2.28, "lower_mark_eV": -5.4, "upper_mark_eV": -0.3}}, "states_at_the_fermi_level_per_eV_per_atom": 0.52, "mean_states_per_eV_per_atom_in_ranges_from_the_fermi_level": {"−1.5 to 0 eV": 0.42, "−0.3 to 0 eV": 0.43, "0 to 0.3 eV": 0.69, "0 to 1.5 eV": 0.57}, "shares_at_the_fermi_level_percent": {"In 5p": 45, "Ba 5d": 23, "Pd 4d": 11, "Ag 4d": 3, "In 5s": 2, "the rest": 16}, "states_at_the_fermi_level_per_eV_per_atom_of_its_element": {"Ba 5d": 0.48, "Pd 4d": 0.23, "Ag 4d": 0.053, "In 5s": 0.049, "In 5p": 0.94}}, "ground_state": {"method": "r²SCAN", "program": "our DFT code", "energy_above_hull_meV_per_atom": 40, "magnetic_order": "none"}, "notes_on_the_results": {"notes": ["Within 1.5 eV of the Fermi level the density of states, per eV and atom and averaged over about 0.1 eV, is highest (0.75) at +0.25 eV. It stays above half of that from −0.93 to +0.58 eV. Within 1.5 eV of the Fermi level it is lowest (0.35) at −1.05 eV."]}, "run_times": {"this_property": ["Our DFT code, r²SCAN single point with density of states, 2 runs (4 atoms, 9×9×9 k-mesh, 17×17×17 k-mesh for the density of states): 22 to 28 s each on 16 vCPUs (AMD EPYC).", "Of these, the runs added for the analysis of the shells (methods run: r²SCAN) used 5.9 vCPU-minutes.", "Of these, the runs added for the analysis of the Fermi level (methods run: r²SCAN) used 7.5 vCPU-minutes.", "A calculation may also rest on runs that weren't added for it."]}}